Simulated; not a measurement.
{"formula": "Ge4SeS3", "space_group": "P-1", "property": "a dopant's or impurity's charge states, levels and formation energy", "of": {"defect": "interstitial Pt"}, "series": ["Guests between the atoms in Ge4SeS3 (P-1)", "Pt between the atoms in different crystals"], "results": {"r²SCAN+rVV10": {"method": {"name": "r²SCAN+rVV10 supercell at one k-point, searched from several starting structures in PBEsol, corrected for its size, and set against HSE06's band edges, with the energies of the states that are stable or nearly so from a larger supercell of 144 atoms at four k-points", "program": "VASP 6.6.1 for the supercells and the alignment of the band edges, and our DFT code for the host's permittivities, gap in HSE06 and competing phases, with our own scripts for the search, the relaxations and the size correction", "known_error": "As it's run here, against 10 measured levels of interstitials (all in Si or Ge), this method was 0.08 eV off on average, or 7% of the gap (18% at worst), where guessing mid-gap is 27% off. Any that it didn't find in the gap (2) count as at its edge. That passed our mark. As it's run here, against 33 measured levels of 4d and 5d metals on a site (21 in Si or Ge), this method was 0.18 eV off on average, or 14% of the gap (35% at worst), and mostly too high, where guessing mid-gap is 26% off. Any that it didn't find in the gap (5) count as at its edge. That passed our mark. The tests of the method as it's run here weren't blind: the calculation, and our rules for which values count, were refined after results on those cases had been seen, though nothing was fitted to them. Formation energies were checked only for 8 interstitial 3d metals in Si, and were 0.43 eV (16%) from measured ones on average, and mostly too low.", "formation_energies": "They are VASP's, all raised by 0.06 eV, which is our DFT code's difference from it on single points at a charge of 0, each with its own elements. That is because VASP's PAW files here are lighter."}, "values": {"host_band_gap_in_HSE06_eV": 1.62, "stable_charges": [2, 0], "further_charges_may_be_stable": true, "transition_levels": [{"charges": "+2/0", "above_valence_band_eV": 0.29, "below_conduction_band_eV": 1.33}], "formation_energy_with_fermi_level_at_valence_band_top_eV": {"+4": 1.61, "+3": 1.47, "+2": 1.2, "+1": 1.74, "0": 1.78}, "formation_energy_with_fermi_level_in_mid_gap_eV": 1.78, "growth_for_these_energies": {"favours_the_defect": "most", "chemical_potentials_from_elements_at_0_K_eV": {"Pt": -1.48}, "in_equilibrium_with": ["the phases into which the crystal would decompose, in its place", "elemental Ge", "solid GeS₂ from the Materials Project", "solid PtGeS from the Materials Project"]}}, "bader_charges": {"method": "Bader's partition of r²SCAN+rVV10's density in our DFT code, on VASP's structures and spins, in units of e. They are usually much smaller than formal charges.", "by_the_cell's_charge": {"+2": {"guest": -0.29, "nearest_neighbours": [{"element": "Ge", "count": 3, "mean_charge": 1.05, "in_the_perfect_crystal": 0.84}, {"element": "Se", "count": 1, "in_the_perfect_crystal": -0.68}, {"element": "S", "count": 1, "mean_charge": -0.73, "in_the_perfect_crystal": -0.86}]}, "0": {"guest": -0.38, "nearest_neighbours": [{"element": "Ge", "count": 3, "mean_charge": 0.84, "in_the_perfect_crystal": 0.8}, {"element": "Se", "count": 1, "mean_charge": -0.63, "in_the_perfect_crystal": -0.68}, {"element": "S", "count": 1, "mean_charge": -0.77, "in_the_perfect_crystal": -0.86}]}}}, "second_code": {"method": "Our DFT code repeated the stable states in r²SCAN+rVV10 as single points on VASP's structures and spins, with its own PAW files and its own energies of the elements. It then searched each for a lower electronic state, with the spin free and the atoms held. The structures, the band edges, any change in a larger supercell and any hydrogen-like estimate are taken from the first calculation, so those aren't checked.", "levels_above_valence_band": {"(+2/0)": {"VASP_eV": 0.29, "dft_eV": 0.3, "difference_as_percent_of_the_gap": 0.8}}, "formation_energy_from_the_elements_in_mid_gap": {"VASP_eV": 0.24, "dft_eV": 0.3, "difference_as_percent": 24.3}, "search_by_charge": {"+2": "It found no state more than 0.05 eV lower.", "0": "It found no state more than 0.05 eV lower."}}}, "HSE06": {"method": {"name": "HSE06 supercell at one k-point, with the atoms relaxed from where r²SCAN+rVV10 left them after a search in PBEsol, and corrected for its size, with r²SCAN+rVV10's changes of energy in a larger supercell of 144 atoms at four k-points", "program": "Our DFT code, after the semilocal runs in VASP 6.6.1, with our own scripts for the search, the relaxations and the size correction", "known_error": "As it's run here, against 9 measured levels of interstitials (all in Si or Ge), this method was 0.13 eV off on average, or 12% of the gap (28% at worst), where guessing mid-gap is 26% off. Any that it didn't find in the gap (2) count as at its edge. That missed our pass mark, since it lacked over a fifth of the levels. It gave no value for 1 more. As it's run here, against 33 measured levels of 4d and 5d metals on a site (21 in Si or Ge), this method was 0.12 eV off on average, or 10% of the gap (32% at worst), and mostly too high, where guessing mid-gap is 26% off. Any that it didn't find in the gap (6) count as at its edge. That passed our mark. The tests of the method as it's run here weren't blind: the calculation, and our rules for which values count, were refined after results on those cases had been seen, though nothing was fitted to them."}, "values": {"host_band_gap_eV": 1.64, "stable_charges": [2, 0], "further_charges_may_be_stable": true, "transition_levels": [{"charges": "+2/0", "above_valence_band_eV": 0.44, "below_conduction_band_eV": 1.2}]}}, "DD-RSH-CAM": {"method": {"name": "DD-RSH-CAM supercell at one k-point, with the atoms relaxed from where r²SCAN+rVV10 left them after a search in PBEsol, and corrected for its size, with r²SCAN+rVV10's changes of energy in a larger supercell of 144 atoms at four k-points", "program": "Our DFT code, after the semilocal runs in VASP 6.6.1, with our own scripts for the search, the relaxations and the size correction", "known_error": "As it's run here, against 9 measured levels of interstitials (all in Si or Ge), this method was 0.23 eV off on average, or 20% of the gap (54% at worst), and mostly too high, where guessing mid-gap is 26% off. Any that it didn't find in the gap (2) count as at its edge. That missed our pass mark, since it lacked over a fifth of the levels. It gave no value for 1 more. As it's run here, against 31 measured levels of 4d and 5d metals on a site (21 in Si or Ge), this method was 0.17 eV off on average, or 13% of the gap (32% at worst), and mostly too high, where guessing mid-gap is 25% off. Any that it didn't find in the gap (6) count as at its edge. That passed our mark. It gave no value for 2 more. The tests of the method as it's run here weren't blind: the calculation, and our rules for which values count, were refined after results on those cases had been seen, though nothing was fitted to them."}, "values": {"host_band_gap_eV": 1.57, "stable_charges": [2, 0], "further_charges_may_be_stable": true, "transition_levels": [{"charges": "+2/0", "above_valence_band_eV": 0.44, "below_conduction_band_eV": 1.13}]}}}, "formation_energy_from_the_elements_in_mid_gap": {"about": "The guest comes from its element at 0 K, and any atom that it replaces returns to its own, so no compound limits their chemical potentials. The Fermi level is in the middle of HSE06's gap, and each method has its own lowest charge there. The elements have r²SCAN's structures and magnetic orders in each method, but for weak moments and moves worth under 0.05 eV, and any change that r²SCAN found in a larger supercell is added in each. Unless it's noted otherwise, the r²SCAN and rev-vdW-DF2 values are VASP's, shifted by our DFT code's difference from it on single points in r²SCAN. The HSE06 value comes from the same code and supercells as its levels, with no dispersion forces. The rev-vdW-DF2 value comes from single points in VASP on r²SCAN's structures and spins, at each charge within 0.5 eV of the lowest in r²SCAN. HSE06's and rev-vdW-DF2's formation energies haven't been checked against measurements. HSE06's value rests on elemental Pt, and a hybrid is poorly suited to a metal with partly filled d bands.", "r²SCAN+rVV10": {"program": "VASP, shifted towards our DFT code", "charge": 0, "energy_eV": 0.3}, "HSE06": {"program": "our DFT code", "charge": 0, "energy_eV": 0.14, "by_charge_with_fermi_level_at_valence_band_top_eV": {"+2": -0.74, "0": 0.14}}, "rev-vdW-DF2": {"program": "VASP, shifted towards our DFT code", "charge": 0, "energy_eV": 0.42}, "agreement": {"on_the_sign": "they agree", "spread_eV": 0.28, "spread_as_percent_of_the_mean_size": 98}}, "explaining_quantities": {"about": "These are for the first supercell, and the charges that came out stable, except those whose energy is only an estimate. Each functional relaxes from the last one's structure, and stops once it's predicted to gain under 8 meV more (16 in r²SCAN, after its first step), so distances may be a few hundredths of an Å off its own minimum, or still the last one's. One k-point can split bonds that should be equal, by as much as 6% for a soft centre in a narrow gap, and so a splitting of that size doesn't show a real distortion. A guest's move off its site may be false too. Orbitals are Kohn–Sham ones at the supercell's one k-point, which misses the band edges, and count from that functional's own valence-band top with no correction for the cell's charge, so they aren't transition levels. The nearest atoms needn't all be bonded.", "host_band_edges_on_r²SCAN+rVV10's_structure_with_the_mean_potentials_aligned": {"r²SCAN+rVV10": {"valence_band_top_eV": 0.0, "conduction_band_bottom_eV": 1.24}, "HSE06": {"valence_band_top_eV": -0.19, "conduction_band_bottom_eV": 1.43}}, "host_static_permittivity_in_r²SCAN_principal_values": [16.8, 17.2, 20.9], "r²SCAN+rVV10": {"moments_and_shares": "within VASP's atomic spheres", "by_charge": {"+2": {"nearest_atoms_Å": {"Ge": [2.34, 2.4, 2.69], "S": [2.35], "Se": [2.56]}, "largest_move_of_a_host_atom_Å": 1.17, "the_cell's_moment_μB": 0, "highest_filled_orbital": {"eV": -0.28, "percent_on_the_guest": 1}, "lowest_empty_orbital": {"eV": 0.96, "percent_on_the_guest": 17}}, "0": {"nearest_atoms_Å": {"S": [2.31], "Ge": [2.41, 2.46, 2.46], "Se": [2.83]}, "largest_move_of_a_host_atom_Å": 0.73, "the_cell's_moment_μB": 0, "highest_filled_orbital": {"eV": 0.07}, "lowest_empty_orbital": {"eV": 1.3, "percent_on_the_guest": 8}}}}, "HSE06": {"moments_and_shares": "Hirshfeld's and Voronoi's, in our DFT code", "by_charge": {"+2": {"nearest_atoms_Å": {"Ge": [2.34, 2.4, 2.75], "S": [2.35], "Se": [2.52]}, "largest_move_of_a_host_atom_Å": 1.17, "the_cell's_moment_μB": 0, "highest_filled_orbital": {"eV": -0.29, "percent_on_the_guest": 1}, "lowest_empty_orbital": {"eV": 1.44, "percent_on_the_guest": 8}}, "0": {"nearest_atoms_Å": {"S": [2.28], "Ge": [2.42, 2.48, 2.48], "Se": [2.81]}, "largest_move_of_a_host_atom_Å": 0.72, "the_cell's_moment_μB": 0, "highest_filled_orbital": {"eV": 0.12, "percent_on_the_guest": 9}, "lowest_empty_orbital": {"eV": 1.69, "percent_on_the_guest": 4}}}}, "DD-RSH-CAM": {"moments_and_shares": "Hirshfeld's and Voronoi's, in our DFT code", "by_charge": {"+2": {"nearest_atoms_Å": {"Ge": [2.33, 2.41, 2.76], "S": [2.35], "Se": [2.53]}, "largest_move_of_a_host_atom_Å": 1.16, "the_cell's_moment_μB": 0, "highest_filled_orbital": {"eV": -0.28, "percent_on_the_guest": 1}, "lowest_empty_orbital": {"eV": 1.42, "percent_on_the_guest": 8}}, "0": {"nearest_atoms_Å": {"S": [2.28], "Ge": [2.43, 2.48, 2.48], "Se": [2.82]}, "largest_move_of_a_host_atom_Å": 0.73, "the_cell's_moment_μB": 0, "highest_filled_orbital": {"eV": 0.1, "percent_on_the_guest": 8}, "lowest_empty_orbital": {"eV": 1.66, "percent_on_the_guest": 3}}}}}, "structure": {"host": {"relaxed_in": "r²SCAN+rVV10", "relaxed_by": "our DFT code", "cell": {"a": 5.773, "b": 5.773, "c": 11.269, "alpha": 101.96, "beta": 101.63, "gamma": 101.46}, "sites": [["Ge", "2i", 0.1141, 0.2519, 0.1172], ["Ge", "2i", 0.2436, 0.6238, 0.6297], ["Ge", "2i", 0.2426, 0.8629, 0.371], ["Ge", "2i", 0.3783, 0.2491, 0.8775], ["Se", "2i", 0.299, 0.2985, 0.3499], ["S", "2i", 0.1939, 0.2135, 0.657], ["S", "2i", 0.2077, 0.6946, 0.1495], ["S", "2i", 0.2966, 0.8087, 0.8512]], "starting_structure": "an ordered model of a disordered alloy, made by putting other elements into a structure from the Materials Project or the Crystallography Open Database and relaxing it with the learned potential PET-OMat"}, "defect_in_r²SCAN+rVV10": {"supercell_vectors_Å": [[2.353, -11.303, 0.0], [-11.546, -0.059, -0.001], [-3.515, 2.827, -10.665]], "the_16_nearest_atoms_from_the_guest_by_charge_Å": {"+2": [["Ge", 2.23, -0.62, 0.34], ["S", -2.05, 0.65, -0.95], ["Ge", -0.78, -0.17, 2.26], ["Se", 0.93, 0.41, -2.35], ["Ge", -0.54, -2.61, -0.4], ["S", 0.31, 3.33, -0.62], ["S", 1.99, -2.7, -0.64], ["S", -0.79, 2.08, 2.69], ["Ge", 1.61, 2.32, 2.18], ["Ge", -1.35, -0.04, -3.35], ["Ge", -2.13, 3.08, -0.5], ["S", -1.2, -2.36, -2.77], ["S", -2.93, -0.94, 2.52], ["S", 3.03, -1.15, 2.45], ["S", 4.03, 0.45, -0.55], ["Ge", 0.83, 2.9, -2.92]], "0": [["S", -1.42, 1.12, -1.44], ["Ge", 1.34, -1.09, 1.68], ["Ge", 1.97, 1.0, -1.07], ["Ge", -0.52, -2.13, -1.11], ["Se", -2.05, -0.63, 1.85], ["S", 0.12, 2.25, 1.86], ["Ge", -2.28, 1.91, 1.63], ["Se", 2.67, -2.14, -1.46], ["Se", -3.11, -2.13, -1.42], ["S", 1.95, 0.67, -3.47], ["Se", 1.43, 3.5, -1.42], ["S", 0.84, -0.61, 3.91], ["S", 1.36, -3.4, 1.83], ["S", -0.25, -2.09, -3.55], ["Ge", -1.35, 1.06, -3.78], ["Se", 3.74, -0.64, 1.73]]}}}, "notes": {"on all the methods": ["Charges from +4 to 0 were calculated, in a supercell of 64 atoms whose images lie 11.5 Å apart. There, at one mean-value k-point, away from Γ, VASP relaxed 209 defect structures with PBEsol, and then, with r²SCAN+rVV10, the best at each charge that the defect held. A relaxation stops, often at its first step in the second functional, once it is predicted to gain under 4 meV more in the first or 8 meV in the second (16 after its first step), and that gain is counted. One that runs out of steps may have up to 50 meV left. The size correction (after Kumagai and Oba) uses a static permittivity of 17 to 21 by axis. Of the structures in PBEsol, 120 began from random places, at charges of +4, +3, +2, +1 and 0, and 16 of these came to no usable end. An earlier best structure at each such charge was also relaxed further in PBEsol, towards a tolerance of 0.2 meV. Where PBEsol left other forms near the best there, the lowest few were relaxed in r²SCAN+rVV10 too. Last, seven in PBEsol began from the best structure of a nearby charge. That stage, with its finds carried to nearby charges, lowered the first supercell's own state by 0.18 eV at +4, 0.18 eV at +3 and 0.13 eV at +2.", "Only its likeliest places and some random ones were calculated, so a lower one may have been missed.", "A guest that takes a host atom's site, and leaves that atom between the others, can count as this defect too, but the search often misses such forms. The values aren't compared with those of the two as separate defects, which may cost less.", "Only the nearest neighbours are listed, so longer bonds may be left out.", "Every value leaves out spin–orbit coupling, which in r²SCAN+rVV10 hardly changes the host's gap. It is strong in the 5d shell of Pt, so any level or spin that involves that shell is less sure.", "The host was relaxed with its symmetry kept. On a coarser k-mesh that both codes took, VASP's gap with the supercell's PAW files differs from our DFT code's in HSE06 by +0.005 eV (+0.3%), and in DD-RSH-CAM by +0.045 eV (+2.9%). The conduction-band bottom is set by our DFT code's gap, so depths below it from VASP's cells would change by as much against VASP's own.", "DD-RSH-CAM's share of exact exchange comes from the electronic permittivity in r²SCAN, and wasn't made self-consistent. Fitted to the screening in the random-phase approximation on r²SCAN's bands, its inverse range is 1.26 Å⁻¹.", "The search can still miss a lower structure. In 91 settled defects of a random sample, twelve further random starting structures at each charge that they held lowered the least energy at some Fermi level by over 0.1 eV in 11, in r²SCAN's first supercell. The median of those falls was 0.4 eV (17% of the gap), and the largest 1.9 eV. Counting unstable charges too, 27 of 424 states fell by over 0.1 eV. This record's search had one more round than was tested there, and how often that still misses a structure wasn't measured.", "At a charge of +4, +3 and +2, the search's last stage replaced its earlier state, for a gain of under 0.5 eV. That earlier state could still be the lower in a larger supercell or a hybrid.", "To scale any error here, 0.1 eV is 6.2% of this crystal's gap in HSE06. The tests and other runs of ours that the methods' notes cite mostly used earlier builds of the programs."], "on r²SCAN+rVV10": ["Aligned by the mean electrostatic potential, HSE06's valence-band top lies 0.19 eV below r²SCAN+rVV10's, and its conduction-band bottom 0.19 eV above r²SCAN+rVV10's, whose gap is 1.24 eV with the supercell's settings. Unless it is said below, a deep level stays put while those edges move, so its depth changes by that edge's shift.", "With r²SCAN+rVV10, VASP also relaxed the states that are stable or nearly so in a larger supercell, of 144 atoms whose images lie 15.3 Å apart, and corrected them likewise. That changed their energies by +0.05 eV at +2, +0.03 eV at +1 and 0.00 eV at 0. In that cell they and the perfect crystal were last relaxed with four k-points in place of one, which by itself changed their energies by up to 0.02 eV, except that a state with a trapped or a widely spread carrier kept one, and takes that change from a state without it. One more state was run in that cell, but at a charge of +3, a carrier that was held in the first cell didn't stay localised there by our test, which can be too strict, so its energy is less sure. The results include those changes, while the structures and the relaxation that follows a capture are the first cell's. Any other charge takes the change of the nearest one that was repeated. Counting from the valence-band top, the first cell alone gave (+2/0) at 0.31 eV.", "The level (+2/0) takes more than one electron at once (negative U), and there the charge +1 lies 0.25 eV higher.", "At a charge of +2, it has 3 Ge at 2.34 to 2.69 Å, 1 S at 2.35 Å and 1 Se at 2.56 Å, and one Ge atom has moved 1.2 Å away from it. At a charge of 0, it has 1 S at 2.31 Å, 3 Ge at 2.41 to 2.46 Å and 1 Se at 2.83 Å, and one S atom has moved 0.7 Å away from it.", "At a charge of +4 it or the atoms near it can rearrange, but the best such structure that was found misses being stable by 0.41 eV where it comes nearest: it has 3 Ge at 2.42 to 2.52 Å and 3 S at 2.46 to 2.52 Å, and one Ge atom has moved 0.9 Å away from it.", "These energies put the crystal 27 meV per atom above its competing phases of other formulas, which is within the functional's error, so it is taken as level with them, which narrows the chemical potentials' range or fixes them. From its element at 0 K, whatever else that would form, it costs 1.48 eV less.", "The following capture's numbers are only for information, and aren't settled, since a carrier has a wide orbital, which so small a cell confines. At a charge of +2 the defect can capture an electron from the conduction-band bottom, which frees 1.08 eV. The atoms then rearrange, by 70.7 amu^½ Å in mass-weighted distance. An atom moves by 1.5 Å or more, even to the nearest copy of the final structure. Any error in HSE06's gap passes into these energies. So this capture's relaxation probably includes a step from one well to another, which one pair of parabolas doesn't describe, and no phonon energy, Huang–Rhys factor, barrier or width is given. This capture is at the level (+2/+1), 0.54 eV above the valence-band top and 1.08 eV below the conduction-band bottom. That isn't among the levels above, since the state at a charge of +1 misses being stable by 0.25 eV where it comes nearest. In that state, with one unpaired electron and 38% of the atoms' spin on two Ge and one Pt, it has 1 S at 2.33 Å, 3 Ge at 2.41 to 2.47 Å and 1 Se at 2.75 Å, and one S atom has moved 0.8 Å off its site.", "Where Pt has a partly filled d or f shell, its levels are less sure, since r²SCAN misplaces such a shell. No run was made at a negative charge, since the search stops where PBEsol shows no level of the defect's own for more electrons, so such a state isn't ruled out. That near the valence-band top, and at so high a charge, (+2/0) may not lie in the gap at all, given the error of the correction for the cell's size.", "The size correction reaches 1.8 eV in the first supercell, so the energy at a charge of +4 is less sure.", "The chemical potentials rest on energies at 0 K in r²SCAN+rVV10, by our DFT code, of the elements, the host and any competing phases, each relaxed within its symmetry and searched for lower magnetic states in small cells. Those phases were picked from lists of known and predicted crystals by earlier calculations and learned potentials' estimates, so one may have been missed. Unmeasured cells that seem to be only the host with a little of the guest weren't counted."], "on HSE06": ["Our DFT code then relaxed the perfect cell and six of the defect's structures in HSE06, on the same lattice but without dispersion forces. The perfect cell's atoms moved by up to 0.02 Å, which gained 0.02 eV, and the defect's structures were given the same moves beforehand. The valence-band top and the gap of 1.64 eV are HSE06's by our DFT code for the crystal's own cell, whose atoms were relaxed likewise, but on a k-mesh and with its symmetry kept. That widened the gap by 0.02 eV.", "At each structure's end our DFT code searched for a lower electronic state, with the net spin free. The atoms were held in that search, so it can miss a state that is lower only once they have moved. For the states that count it found none more than 0.03 eV lower.", "With r²SCAN+rVV10, VASP also relaxed the states that are stable or nearly so in a larger supercell, of 144 atoms whose images lie 15.3 Å apart, and corrected them likewise. That changed their energies by +0.05 eV at +2, +0.03 eV at +1 and 0.00 eV at 0. In that cell they and the perfect crystal were last relaxed with four k-points in place of one, which by itself changed their energies by up to 0.02 eV, except that a state with a trapped or a widely spread carrier kept one, and takes that change from a state without it. One more state was run in that cell, but at a charge of +3, a carrier that was held in the first cell didn't stay localised there by our test, which can be too strict, so its energy is less sure. HSE06 wasn't run in that cell, and its energies at those charges are given the same changes. Any other charge takes the change of the nearest one that was repeated.", "As the Fermi level rises through the gap, the defect's charge goes from +2 to 0. (+2/0) lies 0.44 eV above the valence-band top and 1.20 eV below the conduction-band bottom. It takes more than one electron at once (negative U), and there the charge +1 lies 0.20 eV higher. No negative state was found to be stable in the gap.", "Counting from the valence-band top, the study from r²SCAN+rVV10's energies, in HSE06's gap of 1.62 eV on r²SCAN's structure, has (+2/0) at 0.29 eV.", "At a charge of +2, it has 3 Ge at 2.34 to 2.75 Å, 1 S at 2.35 Å and 1 Se at 2.52 Å, and one Ge atom has moved 1.2 Å away from it. At a charge of 0, it has 1 S at 2.28 Å, 3 Ge at 2.42 to 2.48 Å and 1 Se at 2.81 Å, and one S atom has moved 0.7 Å off its site.", "At a charge of +4 it can rearrange, but the best such structure that was found misses being stable by 0.49 eV where it comes nearest: it has 3 Ge at 2.43 to 2.52 Å and 3 S at 2.44 to 2.49 Å, and 2 S atoms have moved 0.7 to 0.8 Å off their sites.", "The defect's own relaxation in HSE06 gained 0.03 eV at +4, 0.03 eV at +3, 0.02 eV at +2, 0.03 eV at +1 and 0.03 eV at 0.", "The following capture's numbers are only for information, and aren't settled, since one of its two states isn't counted as stable. At a charge of +2 the defect can capture an electron from the conduction-band bottom, which frees 1.00 eV. The atoms then rearrange, by 70.8 amu^½ Å in mass-weighted distance, and give 0.51 eV to phonons, so the emission peaks at 0.49 eV. Of that relaxation, 0.05 eV is the correction for the cell's size, mostly for the ions' polarisation beyond it. The motion and its forces are only those within the cell. An atom moves by 1.5 Å or more, even to the nearest copy of the final structure. Any error in HSE06's gap passes into these energies. So this capture's relaxation probably includes a step from one well to another, which one pair of parabolas doesn't describe, and no phonon energy, Huang–Rhys factor, barrier or width is given. This capture is at the level (+2/+1), 0.64 eV above the valence-band top and 1.00 eV below the conduction-band bottom. That isn't among the levels above, since the state at a charge of +1 misses being stable by 0.20 eV where it comes nearest. In that state, with one unpaired electron, it has 1 S at 2.31 Å, 3 Ge at 2.42 to 2.50 Å and 1 Se at 2.72 Å, and one S atom has moved 0.8 Å off its site.", "Where Pt has a partly filled d or f shell, its levels are less sure, since its starting structures and spins come from semilocal functionals, and a hybrid too can misplace such a shell. No run was made at a negative charge, since the search stops where PBEsol shows no level of the defect's own for more electrons, so such a state isn't ruled out."], "on DD-RSH-CAM": ["Our DFT code then relaxed the perfect cell and six of the defect's structures in DD-RSH-CAM, on the same lattice but without dispersion forces. The perfect cell's atoms moved by up to 0.01 Å, which gained 0.01 eV, and the defect's structures were given the same moves beforehand. The valence-band top and the gap of 1.57 eV are DD-RSH-CAM's by our DFT code for the crystal's own cell, whose atoms were relaxed likewise, but on a k-mesh and with its symmetry kept. That widened the gap by 0.01 eV. DD-RSH-CAM's share of exact exchange falls from 100% at short range to 9% at long range, which is the inverse of the crystal's electronic permittivity, and is half way between at 0.4 Å.", "At each structure's end our DFT code searched for a lower electronic state, with the net spin free. The atoms were held in that search, so it can miss a state that is lower only once they have moved. For the states that count it found none more than 0.03 eV lower.", "With r²SCAN+rVV10, VASP also relaxed the states that are stable or nearly so in a larger supercell, of 144 atoms whose images lie 15.3 Å apart, and corrected them likewise. That changed their energies by +0.05 eV at +2, +0.03 eV at +1 and 0.00 eV at 0. In that cell they and the perfect crystal were last relaxed with four k-points in place of one, which by itself changed their energies by up to 0.02 eV, except that a state with a trapped or a widely spread carrier kept one, and takes that change from a state without it. One more state was run in that cell, but at a charge of +3, a carrier that was held in the first cell didn't stay localised there by our test, which can be too strict, so its energy is less sure. DD-RSH-CAM wasn't run in that cell, and its energies at those charges are given the same changes. Any other charge takes the change of the nearest one that was repeated.", "As the Fermi level rises through the gap, the defect's charge goes from +2 to 0. (+2/0) lies 0.44 eV above the valence-band top and 1.13 eV below the conduction-band bottom. It takes more than one electron at once (negative U), and there the charge +1 lies 0.42 eV higher. No negative state was found to be stable in the gap.", "Counting from the valence-band top, the study from r²SCAN+rVV10's energies, in HSE06's gap of 1.6 eV, has (+2/0) at 0.29 eV. That puts (+2/0) 1.33 eV below HSE06's conduction-band bottom.", "At a charge of +2, it has 3 Ge at 2.33 to 2.76 Å, 1 S at 2.35 Å and 1 Se at 2.53 Å, and one Ge atom has moved 1.2 Å away from it. At a charge of 0, it has 1 S at 2.28 Å, 3 Ge at 2.43 to 2.48 Å and 1 Se at 2.82 Å, and one S atom has moved 0.7 Å away from it.", "At a charge of +4 it can rearrange, but the best such structure that was found misses being stable by 0.54 eV where it comes nearest: it has 3 Ge at 2.43 to 2.53 Å and 3 S at 2.45 to 2.50 Å, and 2 Ge atoms have moved 0.6 to 0.8 Å off their sites.", "The defect's own relaxation in DD-RSH-CAM gained 0.02 eV at +4, 0.02 eV at +3, 0.02 eV at +2, 0.02 eV at +1 and 0.03 eV at 0.", "The following capture's numbers are only for information, and aren't settled, since one of its two states isn't counted as stable. At a charge of +1 the defect can capture a hole from the valence-band top, which frees 0.86 eV. The atoms then move, by 3.4 amu^½ Å in mass-weighted distance, and give 0.30 eV to phonons, so the emission peaks at 0.56 eV. Of that relaxation, 0.08 eV is the correction for the cell's size, mostly for the ions' polarisation beyond it. The motion and its forces are only those within the cell. By the forces that set off that motion, the phonons' mean energy is 25 meV, and so the Huang–Rhys factor is 12. That makes the band 0.21 eV wide at half its height in the cold, and 0.31 eV at 300 K. The two states' parabolas cross 0.26 eV up, which is the classical barrier to capture without light. Any error in DD-RSH-CAM's gap passes into these energies. This capture is at the level (+2/+1), 0.86 eV above the valence-band top and 0.71 eV below the conduction-band bottom. That isn't among the levels above, since the state at a charge of +1 misses being stable by 0.42 eV where it comes nearest. In that state, with one unpaired electron and 43% of the atoms' spin on one Pt, two Ge and one S, it has 3 Ge at 2.35 to 2.66 Å, 1 S at 2.36 Å and 1 Se at 2.59 Å, and one Ge atom has moved 1.1 Å away from it.", "Where Pt has a partly filled d or f shell, its levels are less sure, since its starting structures and spins come from semilocal functionals, and a hybrid too can misplace such a shell. No run was made at a negative charge, since the search stops where PBEsol shows no level of the defect's own for more electrons, so such a state isn't ruled out."]}, "run_times": ["HSE06 single point, with a search for lower states, in our DFT code, 2 runs (64 to 65 atoms): 227 to 298 s each on 8 vCPUs (AMD EPYC).", "HSE06 relaxation, with a search for lower states, in our DFT code, 8 runs (64 to 65 atoms): 298 to 743 s each on 8 vCPUs (AMD EPYC, Intel Xeon).", "HSE06 band edges of the host in our DFT code, 2 runs (16 atoms): 45 to 98 s each on 16 vCPUs (Intel Xeon).", "HSE06 relaxation of the host's own cell in our DFT code (16 atoms): 64 s on 8 vCPUs (Intel Xeon).", "DD-RSH-CAM single point, with a search for lower states, in our DFT code, 2 runs (64 to 65 atoms): 229 to 594 s each on 8 vCPUs (Intel Xeon).", "DD-RSH-CAM relaxation, with a search for lower states, in our DFT code, 7 runs (64 to 65 atoms): 407 to 835 s each on 8 vCPUs (AMD EPYC, Intel Xeon).", "DD-RSH-CAM band edges of the host in our DFT code, 2 runs (16 atoms): 66 to 135 s each on 16 vCPUs (Intel Xeon).", "DD-RSH-CAM relaxation of the host's own cell in our DFT code (16 atoms): 215 s on 8 vCPUs (Intel Xeon).", "HSE06 single point of a reference in our DFT code (1 atoms): 9 s on 8 vCPUs (AMD EPYC).", "r²SCAN+rVV10 single point, with a search for lower states, in our DFT code, 3 runs (64 to 65 atoms): 78 to 152 s each on 8 vCPUs (AMD EPYC, Intel Xeon).", "r²SCAN+rVV10 single point of a reference in our DFT code (1 atoms): 4 s on 8 vCPUs (AMD EPYC)."]}